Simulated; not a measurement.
{"formula": "ScMg14Ag", "space_group": "P4/mmm", "property": "electric field gradients and quadrupole couplings", "method": {"name": "r²SCAN", "program": "dft", "known_error": "In our tests on 74 crystals, 83 quadrupole couplings of various elements lay typically 10% from the measured ones, and within 25% four times in five, though small ones can be far off."}, "notes": ["The gradients are for atoms at rest. Vzz is the tensor's principal value of largest size. A coupling is the size of eQVzz/h, for the isotope's tabulated quadrupole moment Q (Stone, IAEA, INDC(NDS)-0833, 2021). A site's number counts its element's sites in the structure's order."], "caution": "Some of these results are doubtful; see the notes after them.", "values": {"sites": {"Sc": {"Vzz_1e21_V_per_m2": 0.23, "asymmetry": 0.0, "Vzz_axis": "along c (towards a neighbouring Mg)", "isotope": "45Sc", "quadrupole_coupling_size_MHz": 1.2, "highest_NQR_line_MHz": 0.257}, "Mg1": {"Vzz_1e21_V_per_m2": -1.18, "asymmetry": 0.0, "isotope": "25Mg", "quadrupole_coupling_size_MHz": 5.66, "highest_NQR_line_MHz": 1.7}, "Mg2": {"Vzz_1e21_V_per_m2": 0.02}, "Mg3": {"Vzz_1e21_V_per_m2": 0.6, "asymmetry": 0.96, "isotope": "25Mg", "quadrupole_coupling_size_MHz": 2.86, "highest_NQR_line_MHz": 0.762}, "Mg4": {"Vzz_1e21_V_per_m2": -1.1, "asymmetry": 0.29, "isotope": "25Mg", "quadrupole_coupling_size_MHz": 5.29, "highest_NQR_line_MHz": 1.56}, "Mg5": {"Vzz_1e21_V_per_m2": 0.24, "asymmetry": 0.7, "isotope": "25Mg", "quadrupole_coupling_size_MHz": 1.17, "highest_NQR_line_MHz": 0.325}, "Ag": {"Vzz_1e21_V_per_m2": -2.23, "asymmetry": 0.0}}}, "structure": {"cell": {"a": 7.167, "c": 6.83}, "sites": [["Sc", "1a", 0, 0, 0], ["Mg", "1b", 0, 0, 0.5], ["Mg", "1d", 0.5, 0.5, 0.5], ["Mg", "2e", 0, 0.5, 0.5], ["Mg", "2f", 0, 0.5, 0], ["Mg", "8r", 0.2596, 0.2596, 0.2408], ["Ag", "1c", 0.5, 0.5, 0]], "relaxed_in": "r²SCAN", "starting_structure": "a calculated one from the Alexandria database"}, "ground_state": {"method": "r²SCAN", "program": "dft", "energy_above_hull_meV_per_atom": 33, "magnetic_order": "none"}, "notes_on_the_results": {"notes": ["At Sc, a coarser mesh of k-points changes the gradient by 9%.", "At Mg1, Mg2, Mg3, Mg4, Mg5 and Ag, a coarser mesh of k-points may change the gradient by up to a quarter, or by 0.04 × 10²¹ V/m² where it is small.", "At Mg2 the asymmetry comes out as 0.00, and 25Mg's coupling and highest NQR line as 0.12 and 0.036 MHz. Only Vzz is given as a value, and it shows only that the gradient is near zero, since in a metal so small a one may be mostly the k-mesh's noise.", "Where the asymmetry is near 1, Vzz's sign and axis say little.", "The remaining notes are on the crystal's structure and ground state.", "The crystal's relaxation moved far from the starting structure."]}, "run_times": {"this_property": ["r²SCAN single point with electric field gradients (16 atoms, 588 k-points): 13 s on 16 vCPUs (AMD EPYC).", "r²SCAN single point with electric field gradients (16 atoms, 250 k-points): 25 s on 4 vCPUs (AMD EPYC).", "Together these used 5.1 vCPU-minutes."]}}